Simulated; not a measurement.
{"formula": "KRh2Se4", "space_group": "P2/m", "property": "optical response and colour of a metal", "method": {"name": "r²SCAN+rVV10", "program": "dft", "known_error": "In our tests on 21 metals, its reflectance near 633 nm missed the measured one by 4 percentage points in the median, but by 19 to 28 in copper, TiN and AuAl₂, and in an earlier test by 38 in VN."}, "notes": ["The spectrum is that of independent particles, without local fields or spin–orbit coupling. The free electrons' damping isn't calculated, but taken as 0.1 eV. The transitions between bands are smeared by 0.1 eV, and their lifetimes, which would smooth peaks and dips, are left out.", "A reflectance is a flat surface's at normal incidence, and the colour is that of its mirror reflection in daylight. They and ε are means over polarisations. The film is free-standing and has that mean ε, and the sunlight is AM1.5G. The sphere is far smaller than the wavelength, and a value for a range is a mean over photon energy. The dip is the lowest clear local minimum from 390 to 750 nm, and its place is only rough.", "The lowest plasmon is taken as the first energy at which ε₁ rises through zero with an ε₂ under 2, or under 5 if that zero is sharp. The strongest peak of energy loss can lie far higher."], "structure": {"cell": {"a": 6.144, "b": 3.751, "c": 7.63, "beta": 90.99}, "sites": [["K", "1a", 0, 0, 0], ["Rh", "1c", 0, 0, 0.5], ["Rh", "1h", 0.5, 0.5, 0.5], ["Se", "2m", 0.3493, 0, 0.6758], ["Se", "2n", 0.1547, 0.5, 0.3284]], "relaxed_in": "r²SCAN+rVV10", "starting_structure": "a calculated one, made by putting other elements into a structure from the Materials Project or the Crystallography Open Database and relaxing it with the learned potential PET-OMat"}, "values": {"unscreened_plasma_energy_of_free_electrons_eV": 1.48, "least_unscreened_plasma_energy_over_polarisations_eV": 0.83, "polarisation_of_plasmon_and_onset": "in the direction in which the crystal conducts best", "lowest_plasmon_eV": 5.14, "interband_onset_eV": null, "reflectance_percent": {"450 nm": 40, "550 nm": 37, "633 nm": 36, "650 nm": 36}, "permittivity_at_633_nm": {"ε1": 9.6, "ε2": 9.9}, "dip_in_reflectance": {"wavelength_nm": 600, "reflectance_percent": 35}, "interband_ε2": {"0.5 eV": 2.1, "0.75 eV": 3.8, "1 eV": 4.7, "1.25 eV": 4.1, "1.5 eV": 9.6, "2 eV": 9.8, "3 eV": 9.3, "5 eV": 6.1}, "colour_CIELAB": {"L*": 67, "a*": -2, "b*": -3, "C*": 4}, "sunlight_absorbed_by_an_opaque_piece_percent": 65, "daylight_through_a_10_nm_film_percent": 35, "width_of_hyperbolic_range_eV": 0.0, "absorption_of_a_small_sphere_in_water_um2_per_um3": {"400 to 700 nm": 12, "700 to 1350 nm": 2.7}, "mean_interband_ε2_from_800_to_2500_nm": 4.6}, "ground_state": {"method": "r²SCAN+rVV10", "program": "dft", "energy_above_hull_meV_per_atom": 72, "magnetic_order": "none"}, "notes_on_the_results": {"notes": ["The free electrons' plasma energy is 1.48 eV (1.8 along b, 1.6 nearly perpendicular to the bc plane and 0.8 at 9° from c). The plasmon is given for light polarised in the direction in which the crystal conducts best. That polarisation's ε₁ first rises through zero at 0.51 eV, but with an ε₂ of 4.8 that is too damped to count as a plasmon. With such a loss a zero counts only if its width is under a fifth of its energy, and this one's width is 0.12 eV, which depends on the assumed damping. The lowest zero that is sharp, or has little loss, is the plasmon at 5.14 eV.", "Up to 8 eV, the mean ε₂ of the transitions between bands has local peaks of 5.6 at 0.9 eV, 14 at 2.4 eV and 5.2 at 6.4 eV. For light polarised in the direction in which the crystal conducts best, the ε₂ of the transitions between bands is already over 1 at 0.3 eV, the lowest energy that is looked at, so no onset is given. A clear window, in which it stays under 1 just above the plasmon, is looked for only where the plasmon lies under 5 eV.", "At 633 nm, by axis, ε is 6.5 + 4.5i along c, 10 + 16i along b and 12 + 9.7i along a. Depending on the polarisation, the reflectance runs from 25 to 44%, a contrast of 19 points.", "The absorption of a small sphere of it in water has no strong, clear peak between 0.5 and 5 eV, but rises to 80 μm² per μm³ by 5 eV. The sphere's plasmon needs ε₁ near −3.5 and a small ε₂.", "From 2.63 eV to 5.44 eV, ε₁ is negative for one polarisation and positive for another, and that is the widest of several such stretches. But to count as hyperbolic it has to be larger in size than ε₂ in both, and no such range is 0.05 eV wide. Within that stretch it comes nearest at 4.64 eV, where ε is −2.7 + 4.1i along b and 9.1 + 6.8i nearly perpendicular to the ab plane."]}, "run_times": {"this_property": ["r²SCAN+rVV10 single point with independent-particle optics (7 atoms, 320 k-points, 160-point k-mesh for the optics, 113 bands, k·p interpolation between the k-points): 1.9 min on 4 vCPUs (Intel Xeon)."]}}